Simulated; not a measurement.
{"formula": "V2CoNi", "space_group": "P4/mmm", "property": "magnetocrystalline anisotropy and orbital moments", "method": {"name": "r²SCAN with spin–orbit coupling, in the projected form, by second variation, summed by tetrahedra", "program": "dft", "known_error": "On 20 ferromagnetic metals in our tests, given their measured structures and orders, it had the measured easy direction for 16 and the anisotropy constant within a factor of two for 10, but another order can reverse its sign. r²SCAN has no unique form for spins that can tilt. On 60 random magnets with small cells, in the DFT code but with smearing, older PAW data and coarser k-meshes, the spin–orbit part in its multicollinear form, which we trust less, differed from the projected form's by a median of 21%, and had the other sign for 6. In the projected form, second variation came within 10% of self-consistent runs for 56 of the 58 of those that had both."}, "notes": ["In the calculated order, spins are opposed in all of the Co–Co pairs at 3.58 Å and in none at 3.60 Å. The real crystal's pattern can be another.", "The anisotropy is for 0 K, and includes the dipolar energy. We haven't tested the orbital moments against measurements.", "The remaining notes are on the crystal's structure and ground state.", "r²SCAN puts the magnetic metals Cr, Fe and Co too low in energy beside many of their compounds, so one that has been made can seem unstable, most of all where that element is among its competing phases.", "r²SCAN can give a metal moments that are too large, or that the real one lacks, and can choose the wrong order."], "structure": {"cell": {"a": 3.6, "c": 3.58}, "sites": [["V", "2e", 0, 0.5, 0.5], ["Co", "1a", 0, 0, 0], ["Ni", "1c", 0.5, 0.5, 0]], "relaxed_in": "r²SCAN", "starting_structure": "a calculated one from the Alexandria database"}, "values": {"anisotropy_constant_MJ_per_m3": 0.21, "anisotropy_energy_meV_per_magnetic_atom": 0.062, "easy_axis": "c", "direction_is_clear_of_the_k_point_error": true, "orbital_moments_μB": {"spins along c": {"Co": 0.04, "Ni": 0.017}, "spins along a": {"Co": 0.041, "Ni": 0.012}}}, "ground_state": {"method": "r²SCAN", "program": "dft", "energy_above_hull_meV_per_atom": 63, "magnetic_order": "antiferromagnetic"}, "notes_on_the_results": {"notes": ["Spin–orbit coupling is added to the collinear state by second variation. In r²SCAN the spin moments within atomic spheres are Co ±1.07, Ni ±0.18 μB.", "The easy axis is c. Spins at right angles to it, along a, cost 0.062 meV per magnetic atom more, so K = 0.213 MJ/m³, to within about 0.004 from the k-points and how they are summed.", "In meV per magnetic atom, the energy along a less that along c is made of +0.062 from spin–orbit coupling in second variation with smearing, +0.002 from removing the smearing and −0.003 from the dipolar fields between the atoms (without a sample's shape). Half the change in each element's spin–orbit energy is V −0.004, Co +0.045, Ni +0.021. That splits what two elements cause together equally between them, and would add up to the first part if second order were exact.", "Orbital moments are means over a site's atoms, projected on orthogonalised (Löwdin) atomic orbitals, in second variation, and positive where parallel to the atom's spin.", "The dipolar part is summed over the spin density of the run without spin–orbit coupling. It leaves out each atom's field on itself, taking an atom to be all the points that lie nearest to it.", "In its projected form, r²SCAN sees the spin density only along the direction that is being tested, so a tilt of the spins away from that direction has no exchange field.", "The finest k-mesh has 3,456 points. The directions' energies are summed on it by tetrahedra, which have no smearing but converge more slowly with the k-mesh. The density, the spin and orbital moments and the elements' shares have a Gaussian smearing of 0.1 eV. The PAW data and the cutoff, of 561 eV, are the defaults of the DFT code."]}, "run_times": {"this_property": ["r²SCAN single point (8 atoms, 432 k-points, spin-polarised): 47 s on 4 vCPUs (Intel Xeon).", "NumPy and SciPy, dipolar sum over the spin density: 8 s on 4 vCPUs (Intel Xeon).", "r²SCAN single point with force-theorem magnetic anisotropy, continued from the converged state (8 atoms, 432 k-points, 3,456-point k-mesh for the non-self-consistent bands, spin-polarised): 6.5 min on 4 vCPUs (Intel Xeon).", "Together these used 30 vCPU-minutes."]}}